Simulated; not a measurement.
{"formula": "GeO2", "space_group": "P3_121", "property": "thermal expansion", "method": {"name": "the quasi-harmonic approximation to first order (Grüneisen's relation), by finite displacements in r²SCAN", "program": "The DFT code for the forces and stresses, with our own scripts for the phonons and their sums", "known_error": "In our test of r²SCAN on 31 insulators without moments, mostly simple and all bonded in three dimensions, the mean coefficient near 300 K was typically 9% from the measured one, and nine in ten were within 20%, while the seven whose axes were compared, all uniaxial, were typically 1 × 10⁻⁶/K off along an axis and 4 at worst, which a crystal that expands more may exceed."}, "notes": ["The phonons are frozen waves at 2 special wavevectors, in supercells of up to 18 atoms, with the crystal pulled and pushed by up to 0.8%.", "The modes and the stiffness are kept as at 0 K, so above 300 K a real crystal's coefficient usually rises further than these do.", "The full quasi-harmonic approximation, which lets the crystal soften as it swells, tends to overshoot in insulators. Here it takes each frequency as a straight line in the strain, which raised its value by 1 to 8% in our test on seven cubic crystals.", "In our test, a finer set of wavevectors typically moved the Grüneisen parameter of a group of modes by under 0.1, but by up to 0.4, and its mean frequency by up to 6%.", "Left out are defects, melting and other changes of phase, and any anharmonicity beyond the modes' shift with strain.", "A mean coefficient is over the directions, and at one temperature unless a range is named. The bulk moduli are Reuss's bound. Those at 0 and 300 K are the static lattice's at those temperatures' volumes, so they have only the softening that comes from swelling. The modes are grouped by frequency, and their Grüneisen parameters are weighted by heat capacity. Those, the thermal pressures and any compliances are at the volume of 0 K with zero-point motion, and the mean coefficient is the thermal pressure over three times the modulus there.", "The remaining notes are on the crystal's structure and ground state.", "A real form can lie above another if it is made at high pressure or temperature. DFT can also misrank two forms, as r²SCAN puts rutile above anatase, and hcp Co above bcc.", "The gap in r²SCAN is typically 20 to 30% too narrow, by our tests."], "structure": {"cell": {"a": 4.988, "c": 5.675}, "sites": [["Ge", "3a", 0.451, 0, "1/3"], ["O", "6c", 0.093, 0.6968, 0.4232]], "relaxed_in": "r²SCAN", "starting_structure": "a measured one from the Crystallography Open Database"}, "values": {"mean_linear_expansion_at_300_K_1e-6_per_K": 8.4, "expansion_by_axis_at_300_K_1e-6_per_K": {"a": 12.2, "b": 12.2, "c": 0.8}, "thermal_pressure_by_axis_at_300_K_MPa_per_K": {"a": 1.1, "b": 1.1, "c": 0.68}, "compliances_at_0_K_per_TPa": {"S11 + S12": 13.6, "S13": -3.08, "S33": 10.6}, "mean_linear_expansion_by_temperature_1e-6_per_K": {"100 K": 3.9, "200 K": 6.7, "300 K": 8.4, "400 K": 9.2, "500 K": 9.7, "700 K": 10.2, "1000 K": 10.4, "1300 K": 10.6}, "mean_linear_expansion_from_300_to_1000_K_1e-6_per_K": 9.9, "fully_quasi_harmonic_expansion_at_300_K_1e-6_per_K": 8.5, "mean_gruneisen_parameter_at_300_K": 0.47, "mean_frequency_by_third_of_the_modes_cm-1": {"lowest": 142, "middle": 354, "highest": 788}, "gruneisen_parameter_by_third_of_the_modes": {"lowest": 0.5, "middle": 0.4, "highest": 0.4}, "part_of_mean_expansion_by_third_of_the_modes_1e-6_per_K": {"lowest": 4.3, "middle": 2.8, "highest": 1.3}, "thermal_pressure_at_300_K_MPa_per_K": 0.99, "zero_point_swelling_percent_of_volume": 0.77, "volume_at_300_K_Å3_per_atom": 13.75, "density_at_300_K_g_per_cm3": 4.21, "static_bulk_modulus_GPa": 40, "bulk_modulus_at_0_K_GPa": 39, "bulk_modulus_at_300_K_GPa": 39, "heat_capacity_at_constant_pressure_at_300_K_J_per_K_mol_atoms": 17.5, "specific_heat_at_300_K_J_per_g_K": 0.502}, "measured": ["The measured bulk modulus is 39.2 GPa, by x-ray diffraction under pressure, on a single crystal (Glinnemann et al., Zeitschrift für Kristallographie, 1992).", "Measured on GeO2 (rutile, P42/mnm): Grüneisen parameter 1.166 (293 K, thermal, from Hill average bulk modulus, ultrasonic pulse).", "Measured: bulk modulus 35 GPa (quartz).", "Measured: bulk modulus 39.1 GPa (α-quartz).", "Measured: density 4.228 g/cm³ (hexagonal, α-quartz type).", "Measured: density 4.23 g/cm³ (hexagonal, 298 K).", "Measured: density 4.2797 g/cm³ (quartz form, X-ray).", "Measured: heat capacity 52.1 J/(mol K) (hexagonal).", "Measured: heat capacity 52.1 J/(mol K), or 17.4 J/(K·mol of atoms) (hexagonal).", "Measured on GeO2 (amorphous, glass): linear thermal expansion coefficient 7.63 10⁻⁶/K (298 to 573 K).", "Measured on GeO2 (phase not stated): linear thermal expansion coefficient 6 10⁻⁶/K (in the basal plane, 300 K).", "Measured on GeO2 (tetragonal, P42/mnm): linear thermal expansion coefficient 1.61 10⁻⁶/K (along c, 300 K).", "Measured on GeO2 (amorphous): linear thermal expansion coefficient 7.5 10⁻⁶/K.", "Measured on GeO2 (amorphous): linear thermal expansion coefficient 6.3 10⁻⁶/K.", "Measured: volume 13.54 Å³/atom (298 K, diffraction).", "Measured: volume 13.53 Å³/atom (diffraction)."], "ground_state": {"method": "r²SCAN", "program": "dft", "energy_above_hull_meV_per_atom": 58, "magnetic_order": "none"}, "notes_on_the_results": {"notes": ["The wavevectors were chosen by the learned potentials PET-OMAD and PET-MAD, which give 8.3 and 7.9 × 10⁻⁶/K for the mean coefficient, on structures that the potentials relaxed and DFT didn't. To judge by them, this set may miss the mean coefficient by 0.6 × 10⁻⁶/K, and an axis by 1.1. In our tests such a set typically missed a denser one's mean coefficient by 1%, and one time in ten by 4%, and an axis by three times as much.", "Modes with a negative Grüneisen parameter cancel 5% of what the rest adds to the mean coefficient.", "In DFT the crystal passes our test of stability at the wavevectors that give these numbers, near the volume that zero-point motion gives it. It is stable throughout the zone in the learned potentials PET-OMAD, PET-MAD and PET-OMat, on structures that the potentials relaxed and DFT didn't.", "A separate calculation of its harmonic spectrum, by frozen waves, found no imaginary mode at its own wavevectors.", "The remaining notes are on the crystal's structure and ground state.", "The crystal lies 58 meV per atom above another structure of this formula, one from the Materials Project in space group P4_2/mnm."]}, "run_times": {"this_property": ["The learned potential PET-OMAD, relaxation, and quasi-harmonic phonons in supercells (9-atom unit cell): 2.0 min on 4 vCPUs (AMD EPYC).", "The learned potential PET-MAD, relaxation, and quasi-harmonic phonons in supercells (9-atom unit cell): 3.5 min on 4 vCPUs (AMD EPYC).", "The learned potential PET-OMat, relaxation, and quasi-harmonic phonons in supercells (9-atom unit cell): 2.1 min on 4 vCPUs (AMD EPYC).", "r²SCAN single point, 130 runs: from 4 s (9 atoms, 243 k-points) to 50 s (18 atoms, 45 k-points) on 4 vCPUs (AMD EPYC), summing to 36 min.", "Together these used 2.9 vCPU-hours."]}}